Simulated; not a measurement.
{"formula": "Ba2P6O17", "space_group": "P2_1/c", "property": "orbital make-up of the electronic states", "method": {"name": "r²SCAN, with Löwdin's projections of the states", "program": "our DFT code", "known_error": "In our tests on 61 crystals, our DFT code and VASP agreed within 0.05 eV on a centre and 1 point on a share nine times in ten, but another choice of orbitals often changes a share by 10 to 60% of itself, and typically moves a centre by 0.1 eV, or by 0.3 for an early metal's d and 0.7 for a metal's p."}, "notes": ["Our DFT code projects the states on free atoms' orbitals, made orthogonal by Löwdin's method, and our own script averages over energy, so counts and shares are approximate.", "A shell's centre is the mean energy of the middle 80% of its filled states, over all its element's atoms, and its marks are the means around their 10% and 90% points. Its count includes its share of the bonds, so a formally empty shell has one too.", "Energies are from the valence-band top, and states are counted down to −12 eV, or −17 for Ba 5p. A shell may have gaps between its marks, so its centre is a mean and needn't be a level. Weight in a distant band can pull a mark far out, and the centre too.", "The shares of the highest filled and the lowest empty state are means over any states that are degenerate with them. Those within 0.3 eV can differ, since a flatter band nearby can outweigh that state.", "The empty d shell of Ba is projected on for the shares, and not for the counts.", "The d shell of Ba is wide enough to take in part of the neighbours' states, so its weight in the filled states can be too high.", "These states are calculated without spin–orbit coupling, which would split Ba 5p.", "The remaining notes are on the crystal's structure and ground state.", "The gap in r²SCAN is typically 20 to 30% too narrow, by our tests."], "caution": "Some of these results are doubtful; see the notes after them.", "values": {"filled_shells": {"Ba 5p": {"electrons_per_atom": 5.9, "centre_eV": -9.6, "lower_mark_eV": -9.9, "upper_mark_eV": -7.5}, "P 3p": {"electrons_per_atom": 1.2, "centre_eV": -5.74, "lower_mark_eV": -10.4, "upper_mark_eV": -1.6}, "O 2p": {"electrons_per_atom": 5.1, "centre_eV": -2.81, "lower_mark_eV": -7.6, "upper_mark_eV": -0.5}}, "shares_within_0.3_eV_of_the_valence_band_top_percent": {"O 2p": 96, "P 3p": 1, "Ba 5d": 1, "the rest": 2}, "shares_within_0.3_eV_of_the_conduction_band_bottom_percent": {"O 2p": 3, "Ba 5d": 2, "P 3p": 1, "the rest": 94}, "shares_of_the_highest_filled_state_percent": {"O 2p": 98, "Ba 5d": 1, "P 3p": 1, "the rest": 1}, "shares_of_the_lowest_empty_state_percent": {"O 2p": 2, "Ba 5d": 1, "the rest": 96}}, "structure": {"cell": {"a": 6.47, "b": 18.631, "c": 8.001, "beta": 109.55}, "sites": [["Ba", "4e", 0.4178, 0.0773, 0.6536], ["P", "4e", 0.0159, 0.0314, 0.188], ["P", "4e", 0.158, 0.6819, 0.0269], ["P", "4e", 0.1859, 0.671, 0.4082], ["O", "2a", 0, 0, 0], ["O", "4e", 0.0139, 0.1177, 0.1495], ["O", "4e", 0.0396, 0.1364, 0.5252], ["O", "4e", 0.0712, 0.7373, 0.4605], ["O", "4e", 0.1851, 0.5126, 0.2729], ["O", "4e", 0.2408, 0.6943, 0.2401], ["O", "4e", 0.239, 0.0158, 0.3157], ["O", "4e", 0.3529, 0.6656, 0.9774], ["O", "4e", 0.3805, 0.6448, 0.5492]], "relaxed_in": "r²SCAN", "starting_structure": "a calculated one from the Alexandria database"}, "ground_state": {"method": "r²SCAN", "program": "our DFT code", "energy_above_hull_meV_per_atom": 28, "magnetic_order": "none"}, "notes_on_the_results": {"notes": ["What a shell has below the lowest energy that is counted, as in the 2s bands of N, O and F, is left out, so its count can be short. That limit may run through a band here, so the marks and centres of P 3p may depend on it.", "The highest energy at which Ba 5p holds most of the states is −9.36 eV, with no empty range between that and the next filled states.", "The rest of the states lies in shells that aren't named, such as most elements' outer s, or in no orbital, as between the atoms. At the conduction-band bottom it is so large that the named shells are a poor description. Most metals' empty p shells aren't projected on, so their neighbours' counts and shares take in part of that weight.", "The remaining notes are on the crystal's structure and ground state.", "The crystal lies 28 meV per atom above another structure of this formula, one from the Materials Project in space group P2_1."]}, "run_times": {"this_property": ["Our DFT code, r²SCAN single point with density of states, 2 runs (50 atoms, 48 k-points, 216-point k-mesh for the density of states): 2.3 to 2.5 min each on 16 vCPUs (AMD EPYC).", "Of these, the runs added for the analysis of the shells (methods run: r²SCAN) used 41 vCPU-minutes.", "Of these, the runs added for the analysis of the band edges (methods run: r²SCAN) used 37 vCPU-minutes.", "A calculation may also rest on runs that weren't added for it."]}}